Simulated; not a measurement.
{"formula": "K3RuO5", "space_group": "P3_121", "property": "band gap", "method": {"name": "HSE06, without phonons or spin–orbit coupling", "program": "dft", "known_error": "In our one test on a magnet of a 4d or 5d metal HSE06's gap was about 2 eV wider than the measured one, and in 44 magnetic insulators of 3d metals it missed by 0.7 eV on average."}, "notes": ["An atomic sphere holds only a third to three quarters of a 4d or 5d ion's spin.", "Coordinates of k are in the reciprocal axes of the conventional cell.", "The remaining notes are on the crystal's structure and ground state.", "r²SCAN can choose the wrong magnetic order, or give one to a crystal that really has none."], "caution": "Some of these results are doubtful; see the notes after them.", "structure": {"cell": {"a": 6.061, "c": 14.481}, "sites": [["K", "3a", 0.2798, 0, "1/3"], ["K", "6c", 0.0883, 0.3711, 0.9171], ["Ru", "3b", 0.3848, 0, "5/6"], ["O", "3b", 0.6745, 0, "5/6"], ["O", "6c", 0.1581, 0.8449, 0.9248], ["O", "6c", 0.2085, 0.6999, 0.7665]], "relaxed_in": "r²SCAN", "starting_structure": "a guess, made by putting other elements into another crystal's structure, and relaxing or resizing it with learned potentials"}, "values": {"band_gap_eV": 1.79, "gap_type": "direct", "valence_top_at": "M", "conduction_bottom_at": "M", "least_direct_gap_eV": 1.79, "sizes_of_the_largest_moments_within_atomic_spheres_μB": {"Ru": 0.45, "O": 0.1}}, "ground_state": {"method": "r²SCAN", "program": "dft", "energy_above_hull_meV_per_atom": 7, "band_gap_eV": 0.42, "magnetic_order": "ferrimagnetic", "kind_of_order_is_decided_in_this_method": false}, "notes_on_the_results": {"notes": ["Both edges belong to the majority spin.", "The valence bands are as high at a point near k = (0.18, 0.4, 0.45), to within 0.01 eV.", "HSE06 can hold up moments and open a false gap in a compound of a 4d or 5d metal that is really a metal, as many ruthenates and molybdates are.", "The remaining notes are on the crystal's structure and ground state.", "The magnetic order is undecided, since the lowest states are too close to rank with confidence.", "The ground state leaves out spin–orbit coupling, which is strong on Ru, and can change or remove the moments, and with them the order and any gap."]}, "run_times": {"this_property": ["HSE06 single point with band energies (27 atoms, 36 k-points, bands at 8 k-points, spin-polarised): 4.5 min on 32 vCPUs (Intel Xeon)."]}}